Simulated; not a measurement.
{"formula": "ZrNb3Ir6", "space_group": "P2_1/m", "property": "Mössbauer parameters", "of": {"nucleus": "193Ir"}, "method": {"name": "r²SCAN", "program": "dft", "known_error": "These runs use's own PAW data, which differ from the ground state's."}, "notes": ["Spin–orbit coupling is left out, which can move the gradients at and beside Ir. In our tests it moved some heavy elements' by next to nothing, and Bi's in Bi₂Se₃ by over half.", "Where the asymmetry is near 1, the signs and Vzz's axis say little."], "caution": "Some of these results are doubtful; see the notes after them.", "values": {"sites": {"Ir1": {"isomer_shift_mm_per_s": 0.92, "quadrupole_splitting_mm_per_s": 1.13, "Vzz_1e21_V_per_m2": 7.13, "asymmetry": 0.38, "Vzz_axis": "at 48° to its shortest bond (to Nb)"}, "Ir2": {"isomer_shift_mm_per_s": 0.95, "quadrupole_splitting_mm_per_s": 0.74, "Vzz_1e21_V_per_m2": 4.47, "asymmetry": 0.64, "Vzz_axis": "at 59° to its shortest bond (to Nb)"}, "Ir3": {"isomer_shift_mm_per_s": 0.83, "quadrupole_splitting_mm_per_s": 0.79, "Vzz_1e21_V_per_m2": 5.04, "asymmetry": 0.32, "Vzz_axis": "at 45° to its shortest bond (to Ir)"}, "Ir4": {"isomer_shift_mm_per_s": 1.0, "quadrupole_splitting_mm_per_s": -0.73, "Vzz_1e21_V_per_m2": -4.13, "asymmetry": 0.95, "Vzz_axis": "at 76° to its shortest bond (to Nb)"}, "Ir5": {"isomer_shift_mm_per_s": 0.71, "quadrupole_splitting_mm_per_s": 1.32, "Vzz_1e21_V_per_m2": 8.36, "asymmetry": 0.36, "Vzz_axis": "along b"}, "Ir6": {"isomer_shift_mm_per_s": 0.6, "quadrupole_splitting_mm_per_s": 0.68, "Vzz_1e21_V_per_m2": 3.97, "asymmetry": 0.87, "Vzz_axis": "towards a neighbouring Nb"}}, "mean_isomer_shift_mm_per_s": 0.83}, "structure": {"cell": {"a": 8.732, "b": 3.998, "c": 9.057, "beta": 91.43}, "sites": [["Zr", "2e", 0.0561, 0.25, 0.3809], ["Nb", "2e", 0.2504, 0.25, 0.0165], ["Nb", "2e", 0.4426, 0.25, 0.5917], ["Nb", "2e", 0.6523, 0.25, 0.2087], ["Ir", "2e", 0.1514, 0.25, 0.7068], ["Ir", "2e", 0.3567, 0.25, 0.2965], ["Ir", "2e", 0.5463, 0.25, 0.8991], ["Ir", "2e", 0.7527, 0.25, 0.5073], ["Ir", "2e", 0.8444, 0.25, 0.8079], ["Ir", "2e", 0.9448, 0.25, 0.0922]], "relaxed_in": "r²SCAN", "starting_structure": "a calculated one from the Alexandria database"}, "ground_state": {"method": "r²SCAN", "program": "dft", "energy_above_hull_meV_per_atom": 47, "magnetic_order": "none"}, "notes_on_the_results": {"notes": ["The parameters are for atoms at rest. Velocities are for the γ ray of 73 keV. The splitting has the sign of eQVzz, for the ground level's tabulated quadrupole moment Q of +751 mb (Stone, IAEA, INDC(NDS)-0833, 2021). A site's number counts its element's sites in the structure's order.", "At Ir4, a coarser mesh of k-points changes the quadrupole splitting by 0.03 mm/s.", "At Ir6, a coarser mesh of k-points changes the quadrupole splitting by 0.04 mm/s.", "By Löwdin's projections in the DFT code, Ir1's d orbitals hold 7.94 electrons, and dxy + dx²−y² − (dxz + dyz)/2 − dz² is −0.07, with z along the axis of Vzz; Ir3's d orbitals hold 7.91 electrons, and dxy + dx²−y² − (dxz + dyz)/2 − dz² is −0.02, with z along the axis of Vzz; Ir5's d orbitals hold 7.91 electrons, and dxy + dx²−y² − (dxz + dyz)/2 − dz² is +0.05, with z along the axis of Vzz. These counts move charge from anions to cations, so they compare only between sites with like neighbours, and to about 0.03 electron. A positive imbalance makes Vzz more positive, but uneven p orbitals, which aren't counted, often outweigh it.", "The isomer shift is against Ir metal, from the density at the nucleus by a straight line that is fitted to the measured shifts of 7 sites. So few sites make the known error itself unsure, and five of them are complex ions, which we calculated in salts of our own choice."]}, "run_times": {"this_property": ["r²SCAN single point with electric field gradients (20 atoms, 600 k-points): 1.7 min on 16 vCPUs (Intel Xeon).", "r²SCAN single point with electric field gradients on a coarser k-mesh as a check (20 atoms, 300 k-points): 3.8 min on 4 vCPUs (Intel Xeon).", "r²SCAN single point (20 atoms, 300 k-points): 52 s on 16 vCPUs (Intel Xeon).", "Together these used 56 vCPU-minutes."]}}